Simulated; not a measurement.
{"formula": "Ni2VTeSe2", "space_group": "P2_1/m", "property": "altermagnetism and spin splitting", "method": {"name": "r²SCAN+rVV10", "program": "dft", "known_error": "Its classing of a given order agreed with a second analysis for all 137 antiferromagnets in our tests, so it is as sure as the calculated order and structure."}, "notes": ["The values leave out spin–orbit coupling.", "The remaining notes are on the crystal's structure and ground state.", "Without a U, r²SCAN+rVV10 can turn an insulating sulfide or selenide with moments into a metal, as r²SCAN did GaV₄S₈ in our tests, though most such metals had no gap in HSE06 either.", "r²SCAN+rVV10 can give a metal moments that are too large, or that the real one lacks, and can choose the wrong order."], "values": {"is_altermagnet": false, "largest_spin_moment_within_a_sphere_μB": 1.05}, "structure": {"cell": {"a": 7.28, "b": 3.638, "c": 9.534, "beta": 106.71}, "sites": [["Ni", "2e", 0.043, 0.25, 0.4299], ["Ni", "2e", 0.5898, 0.25, 0.087], ["V", "2e", 0.2121, 0.25, 0.7099], ["Te", "2e", 0.7186, 0.25, 0.5011], ["Se", "2e", 0.5508, 0.25, 0.8315], ["Se", "2e", 0.9267, 0.25, 0.1732]], "relaxed_in": "r²SCAN+rVV10", "starting_structure": "a calculated one from the Open Quantum Materials Database"}, "ground_state": {"method": "r²SCAN+rVV10", "program": "dft", "energy_above_hull_meV_per_atom": 64, "magnetic_order": "antiferromagnetic"}, "notes_on_the_results": {"notes": ["In the calculated order, spins are parallel out to 2.55 Å, and opposed in all of the Ni2–V pairs at 2.74 Å and in none of the Ni2–Ni2 pairs at 3.64 Å. An element's sites are numbered as they come in the structure. The real crystal's pattern can be another.", "It isn't an altermagnet, since a translation takes one spin's atoms to the other's, which makes the two spins' bands the same at every k-point. None of the orders that were searched is one."]}}